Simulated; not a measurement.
{"formula": "Pr2NiGa12", "space_group": "P4/nbm", "property": "vacancy", "of": {"defect": "Pr vacancy", "charge": 0}, "method": {"name": "r²SCAN supercell, relaxed in a fixed cell", "program": "our DFT code", "known_error": "In 25 pure metals the vacancy's energy was 0.3 eV from the measured one on average and up to 1.1 eV off; no alloy or metallic compound was checked, and of magnetic compounds only two oxides, whose O vacancies were 0.3 and 0.9 eV too high."}, "notes": ["The remaining notes are on the crystal's structure and ground state.", "Pr is calculated as trivalent, with its 4f electrons held in the core, so their moment and levels are left out. Its PAW file is pslibrary's, regenerated with an added f projector that was set by agreement with VASP."], "structure": {"origin_choice": 2, "cell": {"a": 6.031, "c": 15.35}, "sites": [["Pr", "4h", 0.75, 0.25, 0.2433], ["Ni", "2c", 0.75, 0.25, 0], ["Ga", "4g", 0.25, 0.25, 0.1815], ["Ga", "4g", 0.25, 0.25, 0.3413], ["Ga", "8m", 0.0003, 0.9997, 0.0829], ["Ga", "8m", 0.0738, 0.9262, 0.5709]], "relaxed_in": "r²SCAN", "starting_structure": "a calculated one from the Materials Project"}, "values": {"formation_energy_with_its_atom_put_in_its_element_eV": null, "element_as": null, "change_of_net_moment_without_4f_moments_muB": null}, "ground_state": {"method": "r²SCAN", "program": "our DFT code", "energy_above_hull_meV_per_atom": 0, "magnetic_order_without_4f_moments": "none"}, "notes_on_the_results": {"notes": ["Its energy isn't settled. Of the 40 atoms over 5.2 Å away, it moves 4 by more than the 0.5 Å that is allowed. The largest such move is Ga's 0.74 Å, so the supercell may be too small for it, or the crystal unstable. In a supercell of 60 atoms that repeats every 8.5 Å, the calculation gave 3.25 eV for the vacancy, against double hcp Pr (space group P6_3/mmc). A lone vacancy's energy in this crystal may be very different, so nothing here counts as a value. A learned potential (PET-OMat) gave DFT its first guess."]}, "run_times": {"this_property": ["The learned potential PET-OMat, relaxations of a supercell with a vacancy (59 atoms, 1 defect position): 56 s on 16 vCPUs (AMD EPYC).", "Our DFT code, r²SCAN relaxation in a fixed cell (59 atoms, 18 k-points, 10 steps): 22 min on 4 vCPUs (AMD EPYC 7R43).", "Our DFT code, r²SCAN relaxation in a fixed cell, 2 runs (18 k-points): 75 s (60 atoms, 8 steps) and 2.3 min (59 atoms, 12 steps) on 16 vCPUs (AMD EPYC).", "Our DFT code, r²SCAN single point, 7 runs: from 27 s (30 atoms, 36 k-points) to 4.6 min (59 atoms, 18 k-points, spin-polarised) on 4 vCPUs, summing to 18 min.", "Our DFT code, r²SCAN single point, 2 runs (59 atoms, 128 k-points): 1.8 min each on 16 vCPUs (AMD EPYC).", "Together these used 4.8 vCPU-hours.", "Its runs, timed or not, include those on the perfect crystal, but not any shared ones behind its element's energy."]}}